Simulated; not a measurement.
{"fragment": "CH2CO", "formula": "C2H2O", "face": "Mo(321)", "about": "Part of a network of reactions for the thermal atomic layer deposition of Mo on itself. The slab was cut from the crystal at rev-vdW-DF2's lattice (a = 3.149 Å), and is 8.2 Å thick, with its lowest 45% of atoms held. It has narrow (110) terraces, between close-packed steps. In rev-vdW-DF2's tests of this slab with Cl, CO and an adatom, a finer k-mesh than the energies' moved an energy of adsorption by up to 0.02 eV (0.9%), a wider cell (where the site was the same) by 0.010 eV (0.5%), and more held layers by 0.007 eV (0.4%), where the percentages are of those energies' mean size.", "method": "Plane-wave PAW DFT. rev-vdW-DF2 made the structures and vibrations, from starts that learned potentials proposed, and r²SCAN+rVV10, optB88-vdW and RPBE are single points on those structures. optB88-vdW is close kin to rev-vdW-DF2, so their agreement shows little, and RPBE has no dispersion, so it binds large fragments too weakly. A star marks what is adsorbed. Each fragment is alone in its cell on a clean face, where a film that grows is crowded and rough. Energies are electronic, with no zero-point energy unless they say so. The slab is Mo66, with its lowest 30 atoms held, in a cell of 1.11 nm² by 25 Å, with a dipole correction. Its k-mesh is 2×2 shifted for structures and 3×3 for energies, which are extrapolated from a Gaussian smearing of 0.2 eV. Each energy had a search for lower electronic states. rev-vdW-DF2's also tested for a magnet, and the other methods have spin only where it found one. Free molecules and solids were relaxed in rev-vdW-DF2 too, in cells and meshes of their own, and each method has one cutoff for them and the slab. Atoms count as bonded within 1.22 times the sum of their covalent radii plus 0.1 Å, and hollows of different stacking aren't told apart. Wavenumbers are with the slab held still, so by the reduced mass the stretch of a bond to one of its atoms is too low, by up to about half where that atom is much the lighter.", "search": "The learned potential PET-MAD relaxed 112 starts, which were made by docking it at random sites. It then tried 64 changes to the lowest. Another learned potential relaxed 144 more starts. DFT relaxed 5 of the proposed structures.", "known_errors": ["Against 9 binding energies of H, O and small molecules on Ru, Rh and Ir, derived from measurements, the mean absolute error was 0.33 eV (29% of the mean size) in rev-vdW-DF2, 0.49 (43%) in r²SCAN+rVV10, 0.33 (29%) in optB88-vdW and 0.29 (25%) in RPBE. In rev-vdW-DF2, all of them were too strong. RPBE's error is mostly that of NH₃ and two alkanes, which it binds too weakly or not at all. In rev-vdW-DF2, 7 differences between them of over 0.2 eV (0.61 on average) were 25% off, and 100% had the right sign. So rev-vdW-DF2 missed our pass mark (0.2 eV and 25%, with differences under 50% off and 85% right in sign). Trends between faces are barely tested. No measured case had a halogen, a precursor or a large ligand, or was on Mo or a compound.", "A random 75 early fragments were searched again, about three times as hard and from another seed. In rev-vdW-DF2 that found a state over 0.1 eV lower (3% of a mean formation energy) in 6 of them, by at most 0.8 eV. The larger ones among them had had about 50 to 65 starts on PET-MAD, where later ones have 112."], "first_starts_that_became_something_else_on_PET-MAD": {"CH2* + CO*": 2}, "adsorption_energy_eV": {"reaction": "CH2CO(g) → CH2CO*", "rev-vdW-DF2": -3.0, "r²SCAN+rVV10": -3.3, "optB88-vdW": -2.86, "RPBE": -1.93, "range": "1.37 eV, 49% of their mean size (0.44 eV without RPBE)", "signs": "agree"}, "formation_energy_eV": {"reaction": "2 CH4(g) + H2O(g) → CH2CO* + 4 H2(g)", "rev-vdW-DF2": 0.86, "r²SCAN+rVV10": 0.99, "optB88-vdW": 0.92, "RPBE": 2.02, "range": "1.16 eV, 97% of their mean size (0.13 eV without RPBE)", "signs": "agree"}, "desorption": {"about": "Whole, by detailed balance with an ideal gas, assuming that every collision sticks with no barrier, on 15 sites a nm². It may react sooner. The adsorbate's atoms vibrate harmonically on a rigid slab, with imaginary modes and those under 50 cm⁻¹ raised to that, which understates the entropy of what is loosely bound.", "°C": [200, 300, 400], "rev-vdW-DF2_zero_point_change_on_adsorbing_eV": 0.02, "free_energy_of_adsorption_at_10_Pa_eV": {"rev-vdW-DF2": [-1.67, -1.39, -1.11], "r²SCAN+rVV10": [-1.97, -1.69, -1.42], "optB88-vdW": [-1.54, -1.25, -0.98], "RPBE": [-0.6, -0.32, -0.04]}, "log10_rate_constant_per_s": {"rev-vdW-DF2": [-13.7, -8.2, -4.3], "r²SCAN+rVV10": [-16.9, -10.8, -6.6], "optB88-vdW": [-12.3, -7.0, -3.3], "RPBE": [-2.3, 1.2, 3.7], "range": [14.6, 12.0, 10.3], "range_without_RPBE": [4.6, 3.8, 3.3]}}, "in_rev-vdW-DF2": {"bonded": "C to 3 Mo (×2); H to 1 Mo; O to 1 Mo", "bonds_to_the_slab_Å": {"C1–Mo(s)": [2.33, 2.38, 2.53], "H3–Mo(s)": [2.13], "C4–Mo(s)": [2.11, 2.33, 2.47], "O5–Mo(s)": [1.99]}, "own_bonds_Å": {"C1–H2": 1.13, "C1–H3": 1.14, "C1–C4": 1.48, "C4–O5": 1.36}, "bader_charge_e": -1.36, "bader_charges_e": {"C1": -0.44, "H2": 0.01, "H3": 0.01, "C4": 0.1, "O5": -1.04}, "work_function_eV": {"clean": 4.45, "with_it": 4.57}, "d_band_centre_of_the_bonded_atoms_when_clean_eV": -0.19, "largest_move_of_a_slab_atom_Å": 0.18, "wavenumbers_cm-1": "153 231 260 352 400 458 588 636 910 999 1086 1106 1244 2552 2666", "poses_and_their_eV_above_it_on_the_structures_mesh": [["C to 3 Mo (×2); H to 1 Mo; O to 2 Mo", 0.0], ["C to 3 Mo (×2); H to 1 Mo; O to 1 Mo", 0.0], ["C to 2 Mo; C to 3 Mo; O to 2 Mo", 0.3], ["C to 3 Mo (×2); H to 1 Mo; O to 2 Mo", 0.36]], "structure_Å": "C1 0.00 0.00 0.73; H2 0.95 -0.31 1.26; H3 -0.35 0.98 1.18; C4 -1.04 -1.04 0.89; O5 -0.73 -2.13 1.65; Mo(s) -0.82 -0.67 -1.40; Mo(s) 0.12 1.83 -0.72; Mo(s) 2.08 -0.13 -0.71; Mo(s) -2.96 -1.34 0.08; Mo(s) -0.79 -3.35 0.08"}, "run_times": ["a search for a fragment's poses with the learned potential PET-MAD (71 atoms): 279 s on 16 vCPUs (Intel Xeon).", "relaxations with a learned potential, and not DFT (71 atoms): 24 s on one shared H100.", "rev-vdW-DF2 relaxation of a slab, 6 runs (66 to 71 atoms): 29 to 289 s each on 16 vCPUs (AMD EPYC, Intel Xeon).", "rev-vdW-DF2 single point on a slab, with a search for lower electronic states, 4 runs (66 to 71 atoms): 16 to 947 s each on 16 vCPUs (AMD EPYC, Intel Xeon).", "r²SCAN+rVV10 single point on a slab, with a search for lower electronic states, 2 runs (66 to 71 atoms): 117 to 527 s each on 16 vCPUs (AMD EPYC, Intel Xeon).", "optB88-vdW single point on a slab, with a search for lower electronic states, 2 runs (66 to 71 atoms): 36 to 67 s each on 16 vCPUs (AMD EPYC, Intel Xeon).", "RPBE single point on a slab, with a search for lower electronic states, 2 runs (66 to 71 atoms): 34 to 81 s each on 16 vCPUs (AMD EPYC).", "rev-vdW-DF2 force constants of an adsorbate by finite differences in the DFT code (71 atoms): 530 s on 16 vCPUs (AMD EPYC)."]}